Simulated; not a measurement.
{"formula": "Pt9AgGa2", "space_group": "P4/mmm", "property": "optical response and colour of a metal", "method": {"name": "r²SCAN", "program": "dft", "known_error": "In our tests on 21 metals, its reflectance near 633 nm missed the measured one by 4 percentage points in the median, but by 19 to 28 in copper, TiN and AuAl₂, and in an earlier test by 38 in VN."}, "notes": ["The spectrum is that of independent particles, without local fields or spin–orbit coupling. The free electrons' damping isn't calculated, but taken as 0.1 eV. The transitions between bands are smeared by 0.1 eV, and their lifetimes, which would smooth peaks and dips, are left out.", "A reflectance is a flat surface's at normal incidence, and the colour is that of its mirror reflection in daylight. They and ε are means over polarisations. The film is free-standing and has that mean ε, and the sunlight is AM1.5G. The sphere is far smaller than the wavelength, and a value for a range is a mean over photon energy. The dip is the lowest clear local minimum from 390 to 750 nm, and its place is only rough.", "The lowest plasmon is taken as the first energy at which ε₁ rises through zero with an ε₂ under 2, or under 5 if that zero is sharp."], "structure": {"cell": {"a": 3.933, "c": 11.777}, "sites": [["Pt", "1a", 0, 0, 0], ["Pt", "2e", 0, 0.5, 0.5], ["Pt", "2g", 0, 0, 0.3372], ["Pt", "4i", 0, 0.5, 0.1736], ["Ag", "1c", 0.5, 0.5, 0], ["Ga", "2h", 0.5, 0.5, 0.3322]], "relaxed_in": "r²SCAN", "starting_structure": "a calculated one from the Alexandria database"}, "values": {"unscreened_plasma_energy_of_free_electrons_eV": 4.71, "least_unscreened_plasma_energy_over_polarisations_eV": 4.06, "polarisation_of_plasmon_and_onset": "across c", "lowest_plasmon_eV": null, "interband_onset_eV": null, "reflectance_percent": {"450 nm": 62, "550 nm": 65, "633 nm": 62, "650 nm": 62}, "permittivity_at_633_nm": {"ε1": -3.7, "ε2": 31}, "dip_in_reflectance": {"wavelength_nm": 700, "reflectance_percent": 62}, "interband_ε2": {"0.5 eV": 72, "0.75 eV": 59, "1 eV": 44, "1.25 eV": 34, "1.5 eV": 31, "2 eV": 31, "3 eV": 13, "5 eV": 5.7}, "plasmonic_quality_−ε1/ε2_at_633_nm": 0.12, "colour_CIELAB": {"L*": 84, "a*": -3, "b*": 3, "C*": 4}, "sunlight_absorbed_by_an_opaque_piece_percent": 34, "daylight_through_a_10_nm_film_percent": 15, "width_of_hyperbolic_range_eV": 0.0, "absorption_of_a_small_sphere_in_water_um2_per_um3": {"400 to 700 nm": 13, "700 to 1350 nm": 4.1}, "mean_interband_ε2_from_800_to_2500_nm": 46}, "ground_state": {"method": "r²SCAN", "program": "dft", "energy_above_hull_meV_per_atom": 51, "magnetic_order": "none"}, "notes_on_the_results": {"notes": ["The free electrons' plasma energy is 4.71 eV (5.0 across c and 4.1 along c). The plasmon is given for light polarised across c, where the crystal conducts best. That polarisation's ε₁ first rises through zero at 5.69 eV, but with an ε₂ of 5.5 that is too damped to count as a plasmon. That polarisation has no plasmon up to 24 eV.", "For light polarised across c, the ε₂ of the transitions between bands is already over 1 at 0.3 eV, the lowest energy that is looked at, so no onset is given.", "At 633 nm, depending on the polarisation, it reflects 61% across c and 65% along c, a contrast of 3 points by the unrounded values.", "The absorption of a small sphere of it in water has no strong, clear peak between 0.5 and 5 eV, but rises to 80 μm² per μm³ by 5 eV. The sphere's plasmon needs ε₁ near −3.5 and a small ε₂.", "From 6.28 eV to 6.45 eV, ε₁ is negative for one polarisation and positive for another, and that is the widest of several such stretches. But to count as hyperbolic it has to be larger in size than ε₂ in both, and no such range is 0.05 eV wide. Within that stretch it comes nearest at 6.36 eV, where ε is −0.12 + 6.1i across c and 0.13 + 6.1i along c."]}, "run_times": {"this_property": ["r²SCAN single point with independent-particle optics (12 atoms, 324 k-points, 162-point k-mesh for the optics, 207 bands, k·p interpolation between the k-points): 3.1 min on 4 vCPUs (Intel Xeon)."]}}